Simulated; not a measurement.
{"formula": "La2SnAs4", "space_group": "P-4m2", "property": "Bader charges", "method": {"name": "r²SCAN+rVV10, with Bader's analysis of the density", "program": "our DFT code", "known_error": "In our tests on over 100 crystals, our DFT code's and VASP's mean charges of an element differed by 0.01 e in the median, and by about 0.3 e at most, in perchlorates, where our DFT code's match a calculation with all the electrons."}, "notes": ["Sites are numbered by element in the order of the structure's list, and are given only where an element's atoms differ by 0.05 e or more.", "A Bader charge is not an oxidation state: in a salt it's usually smaller, and in an alloy it also counts how the atoms share the space.", "Our own script averages the atoms' charges, and gives any maximum of the density on a bond between two like atoms of a non-metal or metalloid to those atoms.", "Electrons between the atoms, as in an electride, count as an atom's unless the density has a maximum there.", "The values leave out spin–orbit coupling."], "structure": {"cell": {"a": 4.047, "c": 11.134}, "sites": [["La", "2g", 0, 0.5, 0.2856], ["Sn", "1a", 0, 0, 0], ["As", "1c", 0.5, 0.5, 0.5], ["As", "1d", 0, 0, 0.5], ["As", "2g", 0, 0.5, 0.8239]], "relaxed_in": "r²SCAN+rVV10", "starting_structure": "a calculated one from the Alexandria database"}, "values": {"mean_charges_e": {"La": 1.57, "Sn": 0.51, "As": -0.91}, "charges_of_unlike_sites_e": {"As1": -0.66, "As2": -0.67, "As3": -1.15}, "mean_basin_volumes_Å3": {"La": 22.0, "Sn": 27.7, "As": 27.7}}, "ground_state": {"method": "r²SCAN+rVV10", "program": "our DFT code", "energy_above_hull_meV_per_atom": 121, "magnetic_order": "none"}, "run_times": {"this_property": ["Our DFT code, r²SCAN+rVV10 single point with Bader charges (7 atoms, 486 k-points): 55 s on 4 vCPUs (Intel Xeon)."]}}